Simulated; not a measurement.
{"formula": "Fe2(SeO4)3", "space_group": "R-3", "property": "orbital make-up of the electronic states", "method": {"name": "r²SCAN+U (U = 2.5 eV on Fe), with Löwdin's projections of the states", "program": "our DFT code", "known_error": "In our tests on eleven compounds of Cr to Ni, VASP's U, which acts on other orbitals than our DFT code's, gave the d states 1 to 9 points more of the valence edge, in one made the lowest empty state another band's, and moved the d states' centre up by up to 0.4 eV and the anion's p down by up to 0.6 in the five where those were compared, while another choice of orbitals often changes a share by 10 to 60% of itself."}, "notes": ["Our DFT code projects the states on free atoms' orbitals, made orthogonal by Löwdin's method, and our own script averages over energy, so counts and shares are approximate.", "A shell's centre is the mean energy of the middle 80% of its filled states, over all its element's atoms, and its marks are the means around their 10% and 90% points. Its count includes its share of the bonds, so a formally empty shell has one too.", "What a shell has below the lowest energy that is counted, as in the 2s bands of N, O and F, is left out, so its count can be short.", "Energies are from the valence-band top, and states are counted down to −12 eV. A shell may have gaps between its marks, so its centre is a mean and needn't be a level. Weight in a distant band can pull a mark far out, and the centre too.", "The U lowers the filled states of the shell that it acts on and raises the empty ones, so these figures depend on its size.", "The shares of the highest filled and the lowest empty state are means over any states that are degenerate with them. Those within 0.3 eV can differ, since a flatter band nearby can outweigh that state.", "The rest of the states lies in shells that aren't named, such as most elements' outer s, or in no orbital, as between the atoms. Most metals' empty p shells aren't projected on, so their neighbours' counts and shares take in part of that weight.", "These states are calculated without spin–orbit coupling, which would split Se 4p.", "The remaining notes are on the crystal's structure and ground state.", "In our tests on oxides, the gap in r²SCAN with a U missed measured ones by 0.5 eV on average, and was about as often too wide as too narrow.", "r²SCAN+U can choose the wrong magnetic order, or give one to a crystal that really has none."], "values": {"filled_shells": {"Fe 3d": {"electrons_per_atom": 5.6, "centre_eV": -5.58, "lower_mark_eV": -7.4, "upper_mark_eV": -1.7}, "Se 4p": {"electrons_per_atom": 1.4, "centre_eV": -5.43, "lower_mark_eV": -7.0, "upper_mark_eV": -2.5}, "O 2p": {"electrons_per_atom": 4.9, "centre_eV": -2.32, "lower_mark_eV": -6.6, "upper_mark_eV": -0.4}}, "shares_within_0.3_eV_of_the_valence_band_top_percent": {"O 2p": 93, "Fe 3d": 6, "the rest": 2}, "shares_within_0.3_eV_of_the_conduction_band_bottom_percent": {"Fe 3d": 88, "O 2p": 8, "Se 4p": 1, "the rest": 2}, "shares_of_the_highest_filled_state_percent": {"O 2p": 91, "Fe 3d": 7, "the rest": 2}, "shares_of_the_lowest_empty_state_percent": {"Fe 3d": 87, "O 2p": 6, "Se 4p": 2, "the rest": 5}}, "structure": {"cell": {"a": 8.526, "c": 23.195}, "sites": [["Fe", "6c", 0, 0, 0.1434], ["Fe", "6c", 0, 0, 0.35], ["Se", "18f", 0.0033, 0.2891, 0.7488], ["O", "18f", 0.0138, 0.8092, 0.1888], ["O", "18f", 0.0421, 0.2004, 0.0884], ["O", "18f", 0.0941, 0.2244, 0.3977], ["O", "18f", 0.0976, 0.2209, 0.7003]], "relaxed_in": "r²SCAN+U (U = 2.5 eV on Fe)", "starting_structure": "a guess, made by putting other elements into another crystal's structure, and relaxing or resizing it with learned potentials"}, "ground_state": {"method": "r²SCAN+U", "program": "our DFT code", "energy_above_hull_meV_per_atom": 0, "magnetic_order": "ferrimagnetic"}, "notes_on_the_results": {"notes": ["The remaining notes are on the crystal's structure and ground state.", "Its opposed Fe moments are equal, as in an antiferromagnet, and it counts as ferrimagnetic only because no symmetry relates their sites."]}, "run_times": {"this_property": ["Our DFT code, r²SCAN+U single point with density of states (34 atoms, 4×4×4 k-mesh, 8×8×8 k-mesh for the density of states, spin-polarised): 2.3 min on 16 vCPUs (AMD EPYC)."]}}